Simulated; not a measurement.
{"formula": "La2WO6", "space_group": "Pmn2_1", "property": "point defect", "of": {"defect": "interstitial La"}, "method": {"name": "HSE06 supercell at one k-point, with the atoms held where r²SCAN left them after a search in PBEsol, and corrected for its size", "program": "VASP 6.6.1, with our DFT code for the band gap and the permittivities, and pydefect 0.10.1 for the correction", "known_error": "This sort of defect wasn't checked systematically, but donors' levels deeper than 0.1 eV were 0.3 eV from measured ones on average, and anion vacancies' 0.5 eV."}, "notes": ["Charges from +3 to +1 were calculated, in a supercell of 108 atoms whose images lie 10.5 Å apart. There, at one mean-value k-point, away from Γ, VASP relaxed eight defect structures with PBEsol, and then, with r²SCAN, the best at each charge that the defect held. A relaxation stops, often at its first step in the second functional, once it is predicted to gain under 4 meV more in the first or 8 meV in the second, and that gain is counted. One that runs out of steps may have up to 50 meV left. The size correction (after Kumagai and Oba) uses a static permittivity of 18 to 25 by axis.", "Where La has a partly filled d or f shell, its levels are less sure, since its structures and spins are r²SCAN's, and a hybrid too can misplace such a shell.", "Each charge's spin was chosen in PBEsol, at a k-point that splits degenerate levels, so a higher one may be the true one. Only its likeliest places were calculated, so a lower one may have been missed. Only the nearest neighbours are listed, so longer bonds may be left out.", "In such a compound of W, HSE06's gap may be too wide as well as too narrow, and the levels' depths err with it.", "The remaining notes are on the crystal's structure and ground state.", "A real form can lie above another if it is made at high pressure or temperature. DFT can also misrank two forms, as r²SCAN puts rutile above anatase, and hcp Co above bcc.", "In a wide-gap oxide of Ti, V, Nb, Ta, Mo or W, the gap in r²SCAN is typically 0 to 15% below the measured edge of absorption, by our tests."], "caution": "Some of these results are doubtful; see the notes after them.", "values": {"host_band_gap_eV": 4.34, "stable_charges": [3, 2, 1, 0], "further_charges_may_be_stable": true, "transition_levels": [{"charges": "+3/+2", "above_valence_band_eV": 3.42, "below_conduction_band_eV": 0.92}, {"charges": "+2/+1", "above_valence_band_eV": 4.12, "below_conduction_band_eV": 0.22}, {"charges": "+1/0", "above_valence_band_eV": null, "below_conduction_band_eV": null}]}, "structure": {"cell": {"a": 16.578, "b": 8.89, "c": 5.529}, "sites": [["La", "2a", 0, 0.0371, 0], ["La", "2a", 0, 0.7106, 0.4158], ["La", "4b", 0.1598, 0.0059, 0.5065], ["La", "4b", 0.1811, 0.3411, 0.0371], ["W", "2a", 0, 0.2492, 0.5205], ["W", "4b", 0.1682, 0.7299, 0.989], ["O", "2a", 0, 0.0077, 0.5414], ["O", "2a", 0, 0.4482, 0.5373], ["O", "4b", 0.0794, 0.2117, 0.2743], ["O", "4b", 0.0837, 0.2139, 0.7565], ["O", "4b", 0.0957, 0.874, 0.17], ["O", "4b", 0.0996, 0.7709, 0.7283], ["O", "4b", 0.1108, 0.5828, 0.1494], ["O", "4b", 0.2296, 0.572, 0.8593], ["O", "4b", 0.2416, 0.798, 0.231], ["O", "4b", 0.2449, 0.8608, 0.7701]], "relaxed_in": "r²SCAN", "starting_structure": "a measured one from the Crystallography Open Database"}, "ground_state": {"method": "r²SCAN", "program": "our DFT code", "energy_above_hull_meV_per_atom": 7, "magnetic_order": "none"}, "notes_on_the_results": {"notes": ["VASP then ran HSE06 on four of the defect's structures and on the perfect cell, with the atoms held. Those are the states that were stable in r²SCAN or might become so, and the hybrid hasn't tested any other charge. The valence-band top is the perfect cell's highest level, moved by r²SCAN's step from its k-point to the true top, and the gap of 4.3 eV is HSE06's by our DFT code. These values leave out spin–orbit coupling, which narrows the ground state's gap by 0.04 eV.", "As the Fermi level rises through the gap, the defect's charge goes from +3 to +2, then +1, then 0. (+3/+2) lies 3.42 eV above the valence-band top and 0.92 eV below the conduction-band bottom. (+2/+1) lies 4.12 eV above the valence-band top and 0.22 eV below the conduction-band bottom. (+1/0) isn't settled: at a charge of 0, its electron might trap itself in so polar a crystal, and no distortion that would trap it was calculated. It isn't known whether the defect can turn negative.", "Counting from the valence-band top, the study from r²SCAN's energies, in the same gap, has (+3/+2) at 3.25 eV; (+2/+1) unsettled at 4.24 eV; (+1/0) not settled. That study's energy at a charge of +2 isn't plain r²SCAN's, whose self-interaction tends to spread a carrier. The trapped electron's energy is taken from its orbital, as calculated in the same structure without that carrier.", "At a charge of +3, it has 8 O at 2.32 to 2.77 Å. At a charge of +2, with one unpaired electron and 80% of the atoms' spin on one W, it has 8 O at 2.33 to 2.83 Å. At a charge of +1, it has 7 O at 2.35 to 2.69 Å.", "At a charge of +1, HSE06 leaves a force of 0.9 eV/Å, net of any in the perfect cell, on an atom, so that state might gain up to some tenths of an eV by relaxing. With self-interaction taken out, the study in r²SCAN traps an electron 1.09 eV from the conduction-band bottom, at a charge of +2. Methods can differ by half an eV or more on such a carrier, even on one structure.", "The remaining notes are on the crystal's structure and ground state.", "The crystal lies 7 meV per atom above another structure of this formula, one from the Materials Project in space group P2_12_12_1."]}, "run_times": {"this_property": ["Our DFT code, r²SCAN single point (54 atoms, 12 k-points): 43 s on 4 vCPUs (AMD EPYC).", "Our DFT code, HSE06 single point with band energies (54 atoms, 8 k-points, bands at 2 k-points): 6.3 min on 32 vCPUs (AMD EPYC).", "Our DFT code, r²SCAN single point with band energies (54 atoms, 30 k-points, bands at 4 k-points): 30 s on 16 vCPUs (AMD EPYC).", "Our DFT code, r²SCAN DFPT Γ-point phonons, permittivity and Born charges with their ground state (54 atoms, 12 k-points, further k-points of its own for the field's response): 8.0 min on 16 vCPUs (AMD EPYC).", "pydefect, finite-size charge corrections, 22 runs: 2 to 5 s each on 4 vCPUs (AMD EPYC), summing to 70 s.", "Its runs, timed or not, include those on the perfect crystal, and the semilocal search for the defect's structures."]}}